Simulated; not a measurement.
{"formula": "ZrS3", "space_group": "Cmcm", "property": "vacancy", "of": {"defect": "S vacancy", "site": ["S", "8g", 0.2015, 0.9118, 0.25], "charge": 0}, "method": {"name": "r²SCAN+rVV10 supercell, relaxed in a fixed cell", "program": "dft", "known_error": "In 25 pure metals the vacancy's energy was 0.3 eV from the measured one on average and up to 1.1 eV off, and five vacancies other than O's in compounds with a gap were 0.2 to 1.1 eV too low; no alloy or metallic compound was checked, and of magnetic compounds only two oxides, whose O vacancies were 0.3 and 0.9 eV too high."}, "notes": ["It is in a supercell of 72 atoms that repeats every 10.9 Å.", "In the compound the chemical potential of S is at most its element's, and wherever it is lower, the vacancy costs less by as much.", "Only the neutral defect was calculated, though in a crystal with a gap a charged one may cost less.", "An element's sites are numbered in the order in which the structure lists them.", "The remaining notes are on the crystal's structure and ground state.", "The gap in r²SCAN+rVV10 is typically 20 to 30% too narrow, by our tests."], "caution": "The crystal's structure or ground state is in some doubt; see the notes after the results.", "values": {"formation_energy_with_its_atom_put_in_its_element_eV": 0.61, "the_same_with_no_atom_moved_eV": 1.32, "element_as": "orthorhombic S₈ (space group Fddd)", "change_of_net_moment_muB": 0.0}, "structure": {"cell": {"a": 5.144, "b": 18.237, "c": 3.637}, "sites": [["Zr", "4c", 0, 0.1742, 0.25], ["S", "4c", 0, 0.7233, 0.25], ["S", "8g", 0.2015, 0.9118, 0.25]], "relaxed_in": "r²SCAN+rVV10", "starting_structure": "a calculated one from the Alexandria database"}, "ground_state": {"method": "r²SCAN+rVV10", "program": "dft", "energy_above_hull_meV_per_atom": 7, "magnetic_order": "none"}, "notes_on_the_results": {"notes": ["Of the sites that DFT relaxed, the cheapest is S2.", "Relaxing moves the nearest atom, S, by 1.04 Å inwards.", "The crystal's gap in r²SCAN+rVV10 is 1.26 eV, and the vacancy leaves no level deep in it, and no free electrons or holes.", "A learned potential (PET-OMat) gave DFT its first guess, and found no other low minimum by pushing the atoms around this vacancy. From the undistorted crystal, DFT reached the same energy. A further site was relaxed only with that potential, which puts S1 higher, though it can misrank them.", "The remaining notes are on the crystal's structure and ground state.", "The crystal lies 7 meV per atom above another structure of this formula, one from the Materials Project in space group P2_1/m."]}, "run_times": {"this_property": ["The learned potential PET-OMat, relaxations of a supercell with a vacancy (71 atoms, 2 defect positions): 31 s on 16 vCPUs (AMD EPYC).", "r²SCAN+rVV10 relaxation in a fixed cell, 3 runs (4 k-points): from 20 s (71 atoms, 5 steps) to 30 s (71 atoms, 7 steps) on 16 vCPUs (AMD EPYC), summing to 70 s.", "r²SCAN+rVV10 single point, 6 runs (71 atoms): from 13 s (4 k-points) to 24 s (16 k-points) on 16 vCPUs (AMD EPYC), summing to 2.1 min.", "r²SCAN+rVV10 single point, 2 runs (8 atoms): 6 s (36 k-points) and 8 s (144 k-points) on 4 vCPUs (AMD EPYC).", "Together these used 62 vCPU-minutes.", "Its runs, timed or not, include those on the perfect crystal, but not any shared ones behind its element's energy."]}}